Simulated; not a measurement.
{"formula": "Pd2ZrSn", "space_group": "Fm-3m", "property": "relaxed structure and ground state", "method": {"name": "BEEF-vdW", "program": "VASP 6.6.1", "in_general": "The crystal is relaxed with density functional theory in VASP, a plane-wave PAW code, using BEEF-vdW, a nonlocal van der Waals functional that was trained on molecules, solids and surfaces, with spin. DFT starts from a learned potential's guess (PET-MAD or PET-OMat) where that lies near the starting structure, and from the starting structure too where the guess goes far. A few collinear magnetic orders are tried wherever a moment survives, and the relaxation keeps the starting symmetry unless such an order lowers it. All this is at 0 K, for perfectly ordered crystals, without zero-point energy, spin–orbit coupling or a Hubbard U. VASP gives the energies, forces and stresses, and our own optimiser moves the atoms and the cell, with the stress corrected for the finite cutoff."}, "values": {"volume_Å3_per_atom": 18.53, "density_g_per_cm3": 9.47, "formation_energy_eV_per_atom": -0.702, "band_gap_eV": 0.0, "magnetic_order": "none"}, "structure": {"cell": {"a": 6.669}, "sites": [["Pd", "8c", 0.25, 0.25, 0.25], ["Zr", "4a", 0, 0, 0], ["Sn", "4b", 0.5, 0.5, 0.5]], "relaxed_in": "BEEF-vdW", "starting_structure": "a calculated one from the Materials Cloud three-dimensional crystals database, as copied in the data set Massive Atomic Diversity", "before_relaxation": {"space_group": "Fm-3m", "cell": {"a": 6.542}, "sites": [["Pd", "8c", 0.25, 0.25, 0.25], ["Zr", "4a", 0, 0, 0], ["Sn", "4b", 0.5, 0.5, 0.5]]}}, "notes_on_the_results": {"notes": ["Relaxed Pd₂ZrSn: space group Fm-3m, 4 atoms in the primitive cell, 18.53 Å³ per atom, 9.47 g/cm³", "Neighbours: Pd has 4 Zr at 2.89 Å, 4 Sn at 2.89 Å and 6 Pd at 3.33 Å. Zr has 8 Pd at 2.89 Å and 6 Sn at 3.33 Å. Sn has 8 Pd at 2.89 Å and 6 Zr at 3.33 Å.", "Formation energy: −0.702 eV per atom, from fcc Pd (space group Fm-3m, ferromagnetic in BEEF-vdW, unlike the real metal), hcp Zr (space group P6_3/mmc) and grey Sn (space group Fd-3m).", "Magnetism: no moments. No lower state came from starting with parallel spins.", "Band gap (BEEF-vdW): none, so it is a metal. The density of states at the Fermi level, averaged over about 0.1 eV, is 0.45 per eV per atom."]}, "run_times": {"this_calculation": ["VASP, BEEF-vdW single point, 3 runs (4 atoms, light settings): from 22 s (7×7×7 k-mesh) to 49 s (7×7×7 k-mesh, spin-polarised) on 16 vCPUs (AMD EPYC), summing to 1.7 min.", "The learned potential PET-OMat, finite-difference Hessian to precondition DFT's relaxation, 2 runs (4 atoms): 9 to 10 s each on 4 vCPUs (AMD EPYC).", "VASP, BEEF-vdW relaxation, 2 runs (4 atoms, 3 steps): 54 s (7×7×7 k-mesh) and 2.6 min (11×11×11 k-mesh) on 16 vCPUs (AMD EPYC).", "VASP, BEEF-vdW single point with band energies (4 atoms, 9×9×9 k-mesh, bands at 68 k-points): 76 s on 16 vCPUs (AMD EPYC).", "Together these used 1.7 vCPU-hours."]}}